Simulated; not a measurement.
{"formula": "Ba2LaPt", "space_group": "P4/nmm", "property": "relaxed structure and formation energy", "method": {"name": "r²SCAN", "program": "our DFT code", "known_error": "On alloys and other crystals with few anions or none in our tests, it missed measured formation enthalpies by 0.05 eV per atom and volumes by 1.5% on average. Its competing phases and elements may have used any of our builds. Put on one zero, their energies agreed within 0.13 meV per atom in nine of ten, but about one magnetic run in fifty ended in another state."}, "notes": ["A learned potential took the relaxation's first steps, and DFT finished it. No distortion of lower symmetry was looked for, except any that an order of spins or orbitals brings, so the crystal may be unstable against one.", "The values with spin–orbit coupling rest on a further run, with no atom moved and the spins started along c. All the others leave it out. In our tests on six compounds, our DFT code and VASP differed by 0.01 eV per atom on average in the coupling's effect on the formation energy.", "The hull is built from a list of measured and predicted phases of these elements, in the same method. Most of those were relaxed by a learned potential and then loosely by DFT, which in a few left the potential's cell as it was.", "In our tests the cohesive energies of 22 transition metals missed by 0.4 eV per atom on average, and a compound carries its elements' errors in proportion.", "The states at the Fermi level are averaged over about 0.1 eV.", "A label such as Ba1 counts that element's sites, in the structure's order.", "The formation energy is relative to bcc Ba, double hcp La and fcc Pt.", "Our list of phases has no other structure of this formula, so none was compared.", "r²SCAN can give a metal moments that are too large, or that the real one lacks, and can choose the wrong order."], "values": {"formation_energy_eV_per_atom": -0.633, "energy_above_hull_meV_per_atom": 4, "cohesive_energy_eV_per_atom": 4.05, "band_gap_eV": 0.0, "states_at_fermi_level_per_eV_per_atom": 0.55, "unenhanced_sommerfeld_coefficient_mJ_per_K2_per_mol_of_atoms": 1.3, "density_g_per_cm3": 5.49, "volume_Å3_per_atom": 46.0, "magnetic_order": "ferromagnetic", "kind_of_order_is_decided_in_this_method": true, "net_moment_μB_per_formula_unit": 0.11, "formation_energy_with_spin_orbit_eV_per_atom": -0.608, "band_gap_with_spin_orbit_eV": 0.0, "states_at_fermi_level_with_spin_orbit_per_eV_per_atom": 0.56, "dimensions_of_bonding": 3, "is_polar": false, "nearest_neighbours_Å": {"La–Pt": 2.92, "Ba–Pt": 3.11, "Ba–Ba": 4.26}, "neighbours": {"Ba1": "12 Ba (4 at 4.26, 4 at 4.69 and 4 at 4.74 Å) [cuboctahedron]", "Ba2": "1 Pt at 3.11 Å, 8 Ba (4 at 4.26 and 4 at 4.74 Å) and 4 La at 4.49 Å", "La": "5 Pt (1 at 2.92 and 4 at 3.02 Å) [square pyramid]", "Pt": "5 La (1 at 2.92 and 4 at 3.02 Å) and 1 Ba at 3.11 Å"}, "energy_above_that_mixture_meV_per_atom": 4}, "structure": {"origin_choice": 2, "cell": {"a": 4.262, "c": 20.261}, "sites": [["Ba", "2c", 0.25, 0.25, 0.0885], ["Ba", "2c", 0.25, 0.25, 0.7308], ["La", "2c", 0.25, 0.25, 0.4332], ["Pt", "2c", 0.25, 0.25, 0.5775]], "relaxed_in": "r²SCAN", "before_relaxation": {"source": "a calculated one from the Alexandria database", "space_group": "P4/nmm", "origin_choice": 2, "cell": {"a": 4.269, "c": 19.734}, "sites": [["Ba", "2c", 0.25, 0.25, 0.0859], ["Ba", "2c", 0.25, 0.25, 0.7384], ["La", "2c", 0.25, 0.25, 0.43], ["Pt", "2c", 0.25, 0.25, 0.5793]]}}, "notes_on_the_results": {"notes": ["The relaxed crystal is itself among the listed phases, one from Alexandria."]}, "run_times": {"relaxation_and_ground_state": ["The learned potential PET-MAD, first guess at the structure, which DFT may not use (8 atoms): 12 s on 4 vCPUs (AMD EPYC).", "Our DFT code, r²SCAN single point, 7 runs (8 atoms): from 13 s (98 k-points, light settings) to 62 s (98 k-points, spin-polarised, light settings) on 4 vCPUs (AMD EPYC), summing to 3.6 min.", "Our DFT code, r²SCAN single point, 3 runs (16 atoms, spin-polarised, light settings): from 26 s to 59 s (both of those: 64 k-points) on 16 vCPUs (AMD EPYC), summing to 2.0 min.", "Our DFT code, r²SCAN relaxation, 7 runs: from 14 s (8 atoms, 256 k-points, 4 steps) to 2.8 min (16 atoms, 128 k-points, spin-polarised, 4 steps) on 16 vCPUs (AMD EPYC), summing to 7.7 min.", "Our DFT code, r²SCAN relaxation (8 atoms, 100 k-points, 5 steps): 31 s on 4 vCPUs (AMD EPYC).", "Our DFT code, r²SCAN single point with band energies (8 atoms, 256 k-points, bands at 77 k-points, spin-polarised): 76 s on 16 vCPUs (AMD EPYC).", "Our DFT code, r²SCAN single point with density of states (8 atoms, 50 k-points, 400-point k-mesh for the density of states, spin-polarised): 31 s on 16 vCPUs (AMD EPYC).", "Our DFT code, r²SCAN+SOC single point with density of states (8 atoms, 50 k-points, 400-point k-mesh for the density of states): 65 s on 16 vCPUs (AMD EPYC).", "Together these used 3.6 vCPU-hours."]}}